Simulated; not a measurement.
{"title": "A matched pair for the selective deposition of In₂O₃: InMe₃, with BuSH as the inhibitor, on Mo(110) and on SiO₂", "precursor": "InMe₃ [trimethylindium]", "inhibitor": "BuSH [butanethiol]", "co-reactant": "H₂O [water]", "series": ["Selective deposition: each precursor, after BuSH [butanethiol], on two surfaces. The first is bare Mo(110), and the second is amorphous SiO₂ with 4.1 OH per nm²"], "method": "Plane-wave PAW DFT, on periodic slabs. Learned potentials quenched any glass and proposed the poses and paths, and r²SCAN+rVV10 refined the lowest, so it gives the structures, bond lengths and charges. The other functionals' energies are single points on those structures, with hybrids only where the slab has a gap. A lower pose or path may exist, and only a few sorts of first reaction were searched. On a layer those were up to three sorts at what is left of the surface, and one attack on the inhibitor.", "known_errors": "Such calculations failed our test of whether they predict a measured selectivity. A kinetic rule, which we fixed beforehand, turned their energies into a call of growth on one surface, on the other, or with no selectivity. It was right for 22 of 50 published cases (44%), where always saying “no selectivity” is right for 25. Of the 25 selective cases it got 6 and had 3 backwards, and it called 9 of the other 25 selective. Where all the functionals agreed it was right for 19 of 38. On 24 further cases it got 11, as does that same guess. This tests the slabs, the energies and that rule together, and says nothing of any one energy's accuracy. The simpler comparisons of rates that are given here weren't tested themselves, and neither they nor the methods' agreement should be read as a forecast of whether or where a film grows. Each surface is one small, ideal patch, which is taken to stay as it is. A rate is that of the most reactive site that was found, however scarce, so a face with few such sites can seem as reactive as one with many. Steps, grain boundaries, dirt, later reactions, the precursor's decomposition in the gas and the growth of nuclei are left out, so a ratio of first steps' rates isn't a film's selectivity. This method's transition states missed our check against measurements: r²SCAN+rVV10 put 18 of 19, mostly of small molecules on silicon and metals, lower against the gas than experiments do, and was off by 0.38 eV on average (76% of their mean size, or 3.7 decades in a rate at 250 °C), and rev-vdW-DF2 by 0.30 eV (59%). A second check judged r²SCAN+rVV10's mean errors by pass marks that we fixed beforehand. Its measurements are mostly of small molecules, and its desorptions mostly of weakly bound ones, near 200 K. The 55 free-energy barriers to desorption from metals were 22% off, mostly too high, which passes, but is no better than guessing one value for all (rev-vdW-DF2 was 30% off, mostly too low, and misses). Without Au and Ag r²SCAN+rVV10's error is 32%, which would miss. The 31 on bare oxides and graphite were 18% off, which passes (rev-vdW-DF2 was 29% off, and misses). The 20 prefactors of desorption were 1.5 decades off, mostly too high, which only just passes, but is no better than guessing one value for all. The 16 free-energy barriers to a first reaction on metals were 26% off, mostly too low, which misses (rev-vdW-DF2 was 26% off, mostly too low, and misses). The 14 free-energy barriers to a layer's decomposition on metals were 51% off, mostly too high, which misses, and is no better than guessing one value for all (rev-vdW-DF2 was 50% off, and misses). The worst was four times too high, in a perfect layer that left its fragments no free site, and 3 more layers gave no value. The 10 chances that a precursor reacts at a collision were 4.2 decades off, too high in 8, which misses, and is no better than guessing one value for all (rev-vdW-DF2 was 4.0 decades off, too high in 8, and misses). About half of those references are our estimates from the dose that saturates a face, whereas the calculation is for its best site. The 12 chances that H₂ or CH₄ reacts at a collision with a metal were 1.6 decades off, too high in 12, which passes (rev-vdW-DF2 was 1.0 decades off, too high in 10, and passes). The 43 full layers' densities were 27% off, which misses. On metals the outcome was right for 42 of 43 molecules that react on heating, and 18 of 27 that leave whole, which misses. Another 5 of its slowest cases hadn't ended. No rate was checked for a precursor of Mo, Ru or Hf, on a native oxide, or for any precursor on a layer. The SiO₂ slab isn't in its lowest form. The values here count from the slab as it was prepared, unless they say otherwise.", "definitions": "Energies are electronic ones, in eV, with no zero-point term. A binding energy, a top and a reaction energy count from the surface and the molecule apart, and are negative where they lie lower. A reaction's top is its highest saddle, or what stands in for one, and its products may lie higher still. Its barrier is that top above the whole molecule's bound state, as it's given. No barrier was searched between that state and the gas or a path's start, so the desorption barrier is taken as the binding's size. A reaction's values are those of the site where its path was followed, and its product may lie lower at another. A table of the fastest reaction's rates takes each method's own fastest at each temperature. But on a layer each reaction's way in from the gas was followed too, and gives the top where it's the harder step. A layer's loss counts from the intact layer, with any co-reactant apart. It's that of one of the better-held molecules, so a weaker one may go sooner, and the last ones later. A method that has no value for it is given r²SCAN+rVV10's in the fates. Those and the uptakes are a freshly dosed layer's, before any co-reactant. A star marks what is bound to the surface, and ·H a molecule or ligand that has taken up a hydrogen.", "rates": {"about": "Rates are by transition-state theory, from each named method's energies on r²SCAN+rVV10's structures, with a value for each temperature. The spread is the range of the methods' logarithms. rev-vdW-DF2 and optB88-vdW are close kin, so their agreement shows little. Gases are ideal, with their translation, rigid rotation, symmetry number and spin. Calculated vibrations are r²SCAN+rVV10's harmonic ones, of the whole molecule and of the surface's light atoms that it engages. A small imaginary one counts as real, and any under 50 cm⁻¹ is raised to that. Estimated vibrations come from a rule of ours, which turns a gas's rigid motions into soft vibrations and is fitted to calculated ones, so their prefactors are only typical ones. On 919 calculated states, most of them outside that fit, it misses the free energy's thermal part by 12% on average (about 13-fold in a rate at 280 °C), and by far more with bulky ligands, so it's shifted to match a like calculated state where there is one. For a bulky precursor that is bonded or reacting on an insulator's layer, that shift instead comes from fits of ours to how tightly its structure is held, made on about 4,000 calculated states. With each face left out in turn, they miss those states' thermal part by 5% on average (about threefold in a rate at 250 °C). They're less sure in the most crowded states, and at a top that is no saddle. On a conductor's layer the same fits are used, and are less sure, since they were made on insulators. They're corrected there by half of their mean miss on the clean face, for that precursor or else for others. Every site is taken to cover 0.2 nm², to match the calculated one, to ignore its neighbours and to trap each molecule that strikes it while it's empty. Desorption follows from that by detailed balance. “At once” marks a constant over kT/h, about 10¹³ s⁻¹, where this theory fails and no spread is given. A reaction's rate is how fast an unreacted site is converted for good, if that were its only reaction. A product can fall back until its by-product leaves, or until a further step uses it up, which is assumed to take a second. Only the time that a site spends unreacted is counted, so a rate can exceed that step's. A reaction with no barrier, whose product lies below the bound molecule, is taken straight from the gas, with no wait as that molecule, so its rate is an upper limit. A layer's group that leaves as a molecule counts as lost only once it's in the gas. An H atom that splits off an arriving molecule on a metal is assumed not to return. The rate includes the wait for a molecule, so it can't exceed the collisions, and methods that all reach that limit may still differ on the barrier. Tunnelling, other conformers and a weakly bound molecule's free gliding are left out, so the spread isn't the whole error. These are single steps on an ideal face, and not rates of growth.", "celsius": [150, 250, 350], "pressures_Pa": {"precursor": 10, "inhibitor": 100, "co-reactant": 100}}, "surfaces": {"Mo(110)": {"is": "bare Mo(110)", "work_function_eV": {"r²SCAN+rVV10": 4.74}}, "SiO₂": {"is": "amorphous SiO₂ with 4.1 OH per nm²", "note": "This is one patch of 1.5 nm² of one glass, whose sites differ from each other and from other patches'. It has strained small rings, and hollows about 5 Å deep.", "slab's_band_edges_from_the_vacuum_eV": {"r²SCAN+rVV10": {"highest_filled": -8.15, "lowest_empty": -1.93}, "HSE06-D3(BJ)": {"highest_filled": -9.09, "lowest_empty": -1.75}}}}, "precursor_on_the_clean_surfaces": {"SiO₂": {"cell": "1.45 nm², 101 atoms before the gas, 1×1 k-points and 540 eV", "whole_molecule": {"held_by": "1 bond between its In and the face's O", "shortest_distances_Å": {"its In to the face's O": 2.47}, "bader_charge_of_the_bound_molecule_e": 0.03, "binding_energy_eV": {"r²SCAN+rVV10": -0.85, "rev-vdW-DF2": -0.62, "optB88-vdW": -0.82, "HSE06-D3(BJ)": -0.8, "ωB97M-V": -0.85, "spread": "0.23 eV (27%)"}, "vibrations": "calculated", "desorption": {"log10_prefactor_per_second_at_250_C": 17.9, "log10_rate_constant_per_second": {"r²SCAN+rVV10": [9.2, 10.9, 12.0], "rev-vdW-DF2": [11.9, "at once", "at once"], "optB88-vdW": [9.6, 11.2, 12.3], "HSE06-D3(BJ)": [9.8, 11.4, 12.4], "ωB97M-V": [9.2, 10.9, 12.0], "spread": [2.7, null, null]}}}, "fastest_reaction_by_r²SCAN+rVV10_at_250_C": {"equation": "O–H* + InMe₃ → O–InMe₂* + CH₄", "sort": "exchange of its Me with the face's O–H", "lengths_at_its_top_Å": {"O–H, parting": 1.18, "In–C, parting": 2.36, "H–C, forming": 1.48, "In–O, forming": 3.19}, "reaction_energy_with_the_by_product_in_the_gas_eV": {"r²SCAN+rVV10": -1.96, "rev-vdW-DF2": -1.82, "optB88-vdW": -2.0, "HSE06-D3(BJ)": -1.85, "ωB97M-V": -1.85, "spread": "0.18 eV (9%)"}, "desorption_barrier_of_the_by_product_eV": {"r²SCAN+rVV10": 0.15, "rev-vdW-DF2": 0.12, "optB88-vdW": 0.19, "HSE06-D3(BJ)": 0.16, "ωB97M-V": 0.16, "spread": "0.07 eV (47%)"}, "vibrations": "calculated", "log10_prefactor_per_second_at_250_C": 12.7}}}, "inhibitor_on_the_clean_surfaces": {"Mo(110)": {"cell": "1.12 nm², 64 atoms before the gas, 3×3 k-points and 510 eV", "whole_molecule": {"held_by": "2 bonds between its S and the face's Mo", "shortest_distances_Å": {"its S to the face's Mo": 2.42}, "bader_charge_of_the_bound_molecule_e": -0.24, "binding_energy_eV": {"r²SCAN+rVV10": -2.05, "rev-vdW-DF2": -1.85, "optB88-vdW": -1.84, "spread": "0.21 eV (10%)"}, "vibrations": "calculated", "desorption": {"log10_prefactor_per_second_at_250_C": 18.1, "log10_rate_constant_per_second": {"r²SCAN+rVV10": [-5.5, -0.9, 2.1], "rev-vdW-DF2": [-3.1, 1.0, 3.7], "optB88-vdW": [-2.9, 1.1, 3.8], "spread": [2.6, 2.0, 1.7]}}}, "fastest_reaction_by_r²SCAN+rVV10_at_250_C": {"equation": "BuSH → SBu* + H*, by S–H scission", "sort": "scission of its S–H bond", "lengths_at_its_top_Å": {"S–H, parting": 1.41}, "bader_charge_of_the_gas's_atoms_at_its_end_e": -1.1, "vibrations": "calculated", "log10_prefactor_per_second_at_250_C": 12.3}, "other_reactions": [{"equation": "BuSH → C₄H₉S* + H*"}, {"equation": "BuSH → C₄H₉S* + H*, by C–H scission"}]}, "SiO₂": {"cell": "1.45 nm², 101 atoms before the gas, 1×1 k-points and 540 eV", "whole_molecule": {"held_by": "2 hydrogen bonds between its S and the face's H", "shortest_distances_Å": {"its S to the face's H": 2.17}, "bader_charge_of_the_bound_molecule_e": 0.09, "binding_energy_eV": {"r²SCAN+rVV10": -0.94, "rev-vdW-DF2": -0.9, "optB88-vdW": -1.14, "HSE06-D3(BJ)": -1.03, "ωB97M-V": -0.94, "spread": "0.24 eV (26%)"}, "vibrations": "calculated", "desorption": {"log10_prefactor_per_second_at_250_C": 17.4, "log10_rate_constant_per_second": {"r²SCAN+rVV10": [7.6, 9.5, 10.8], "rev-vdW-DF2": [8.1, 9.9, 11.1], "optB88-vdW": [5.2, 7.5, 9.1], "HSE06-D3(BJ)": [6.5, 8.6, 10.0], "ωB97M-V": [7.6, 9.5, 10.8], "spread": [2.9, 2.4, 2.0]}}}, "fastest_reaction_by_r²SCAN+rVV10_at_250_C": {"equation": "OH* + BuSH → SBu* + H₂O", "sort": "condensation of its S–H with the face's O–H group", "lengths_at_its_top_Å": {"S–H, parting": 1.68, "Si–O, parting": 1.74, "H–O, forming": 1.16, "Si–S, forming": 2.47}, "desorption_barrier_of_the_by_product_eV": {"r²SCAN+rVV10": 0.2, "rev-vdW-DF2": 0.06, "optB88-vdW": 0.13, "HSE06-D3(BJ)": 0.06, "ωB97M-V": 0.17, "spread": "0.14 eV (70%)"}, "vibrations": "calculated", "log10_prefactor_per_second_at_250_C": 11.9}, "other_reactions": [{"equation": "BuSH → SBu* + H*, by S–H scission, opening one of the face's Si–O bonds", "notes_on_the_results": {"doubts": ["At 250 °C its product mostly falls back.", "A path with a saddle 0.12 eV lower was passed over, for its poorer product or its other stages."]}}]}}, "inhibitor_layers": {"Mo(110)": {"form": "a layer of C₄H₉S from BuSH, held by S–Mo bonds (BuSH → C₄H₉S* + ½ H₂)", "molecules_in_the_cell": 9, "molecules_per_nm2": 5.9, "height_Å": 7.8, "bonds_to_the_face": {"S–Mo": {"for_each_molecule": 3.0, "mean_Å": 2.52}}, "share_of_the_face_hidden_from_above": 1.0, "widest_opening_from_above_Å": 0.0, "widest_opening_with_one_missing_Å": 0.5, "energy_of_adding_the_first_eV": {"r²SCAN+rVV10": -3.02, "rev-vdW-DF2": -2.81, "optB88-vdW": -2.8, "spread": "0.22 eV (7%)"}, "loss_by_heat": {"equation": "C₄H₉S* → C₄H₉* + S*", "doubts": ["Some of these results are doubtful; see the notes after them."], "reaction_energy_eV": {"r²SCAN+rVV10": -0.21, "rev-vdW-DF2": -0.24, "optB88-vdW": -0.14, "spread": "0.10 eV (48%)"}, "vibrations": "calculated and estimated", "notes_on_the_results": {"doubts": ["By r²SCAN+rVV10 at 250 °C its product mostly falls back, so its rate of crossing is an upper limit on its decomposing by this path.", "In C₄H₉S* → C₄H₉* + S* nothing was followed to the gas. Its products were reached by no joined path, and may still lie far above their lowest places. So the molecule may decompose nearly as fast as it crosses that top.", "Its reaction energy is that of a lower form of the product, to which no way was calculated.", "The layer is crowded, in that its weakest molecule gains 0.7 eV less than a lone one in r²SCAN+rVV10. Any one molecule's loss can relieve that, so a fast loss may only thin the layer."]}}, "loss_by_H₂O": {"equation": "C₄H₉S* + H₂O → BuSH + OH*", "doubts": ["Some of these results are doubtful; see the notes after them."], "note": "In r²SCAN+rVV10 its top is crossed far faster than this, and the rate is set by the escape of what leaves.", "reaction_energy_with_the_by_product_adsorbed_eV": {"r²SCAN+rVV10": 0.27, "rev-vdW-DF2": 0.34, "optB88-vdW": 0.27, "spread": "0.07 eV (26%)"}, "reaction_energy_with_the_by_product_in_the_gas_eV": {"r²SCAN+rVV10": 1.65, "rev-vdW-DF2": 1.54, "optB88-vdW": 1.65, "spread": "0.11 eV (7%)"}, "vibrations": "calculated", "log10_rate_per_molecule_per_second": {"r²SCAN+rVV10": [-10.8, -7.2, -4.8], "rev-vdW-DF2": [-9.4, -6.1, -3.9], "optB88-vdW": [-10.8, -7.2, -4.8], "spread": [1.4, 1.1, 0.9]}, "notes_on_the_results": {"doubts": ["A stretch of its way has no located saddle, and a higher one may lie there.", "This is of H₂O's binding. No bound state of the whole molecule was found.", "The layer is crowded, in that its weakest molecule gains 0.7 eV less than a lone one in r²SCAN+rVV10. Any one molecule's loss can relieve that, so a fast loss may only thin the layer."]}}}, "SiO₂": {"form": "a layer of C₄H₉S from BuSH, held by S–Si bonds, in place of some of the face's OH (BuSH + OH* → C₄H₉S* + H₂O)", "molecules_in_the_cell": 5, "molecules_per_nm2": 3.4, "height_Å": 3.5, "bonds_to_the_face": {"S–Si": {"for_each_molecule": 1.0, "mean_Å": 2.11}}, "share_of_the_face_hidden_from_above": 0.94, "widest_opening_from_above_Å": 1.6, "widest_opening_with_one_missing_Å": 2.4, "face's_protons_left_in_the_cell": {"O–H": 1}, "energy_of_adding_the_first_eV": {"r²SCAN+rVV10": 0.24, "rev-vdW-DF2": 0.19, "optB88-vdW": 0.06, "HSE06-D3(BJ)": 0.06, "ωB97M-V": 0.2, "spread": "0.18 eV (75%)"}, "notes_on_the_results": {"doubts": ["By r²SCAN+rVV10 this form wouldn't be taken up in 100 s at 100 Pa and then stay for a second, between 100 and 300 °C, so the layer may not form.", "At 200 °C, with the inhibitor at 100 Pa and what it gives off at 0.1 Pa, this layer's free energy is about 1.7 eV a cell above that of the clean face, by r²SCAN+rVV10 and a lone molecule's thermal terms. So it would fill only with more of the inhibitor, or less of that gas."]}}}, "precursor_on_a_full_layer": {"Mo(110)": {"note": "These take the layer as given, though r²SCAN+rVV10 doesn't show it to stay at 150 or 250 or 350 °C.", "cell": "1.54 nm², with 214 atoms in the slab and its layer, 2×2 k-points and a cutoff of 510 eV", "whole_molecule": {"held_by": "no bond or hydrogen bond, going by distances", "shortest_distances_Å": {"its In to an inhibitor's H": 2.61}, "height_of_its_In_above_the_undisturbed_layer's_highest_heavy_atom_Å": 2.7, "bader_charge_of_the_bound_molecule_e": 0.0, "binding_energy_eV": {"r²SCAN+rVV10": -0.46, "rev-vdW-DF2": -0.37, "optB88-vdW": -0.55, "spread": "0.18 eV (39%)"}, "vibrations": "estimated", "desorption": {"log10_prefactor_per_second_at_250_C": 16.3, "log10_rate_constant_per_second": {"r²SCAN+rVV10": [12.2, 13.0, "at once"], "rev-vdW-DF2": ["at once", "at once", "at once"], "optB88-vdW": [11.2, 12.2, 12.8]}}}}, "SiO₂": "It wasn't calculated, since this layer isn't shown to stay at any of these temperatures, by any of the methods."}, "precursor_on_a_layer_with_one_molecule_missing": {"Mo(110)": {"note": "These take the layer as given, though r²SCAN+rVV10 doesn't show it to stay at 150 or 250 or 350 °C.", "cell": "1.54 nm², with 200 atoms in the slab and its layer, 2×2 k-points and a cutoff of 510 eV", "whole_molecule": {"held_by": "no bond or hydrogen bond, going by distances", "shortest_distances_Å": {"its In to an inhibitor's H": 3.09}, "height_of_its_In_above_the_undisturbed_layer's_highest_heavy_atom_Å": 2.3, "bader_charge_of_the_bound_molecule_e": 0.01, "binding_energy_eV": {"r²SCAN+rVV10": -0.4, "rev-vdW-DF2": -0.38, "optB88-vdW": -0.58, "spread": "0.20 eV (50%)"}, "vibrations": "estimated", "desorption": {"log10_rate_constant_per_second": {"r²SCAN+rVV10": [12.8, "at once", "at once"], "rev-vdW-DF2": ["at once", "at once", "at once"], "optB88-vdW": [10.7, 11.8, 12.5]}}}, "fastest_reaction_by_r²SCAN+rVV10_at_250_C": {"doubts": ["Some of these results are doubtful; see the notes after them."], "sort": "scission of its In–Me bond", "vibrations": "estimated", "log10_prefactor_per_second_at_250_C": 9.7, "notes_on_the_results": {"doubts": ["A constrained structure stands in for its transition state, so its rate is rough.", "Its top is a structure with the whole precursor held where its way in between the inhibitors was hardest in the learned potential. That top, and so the barrier, are those of getting in between the inhibitors, and not of the change in bonds.", "The search moved inhibitors by up to 2.0 Å across the face, and the energies include that. No barrier to those moves was calculated, so the layer may block more than this shows.", "Other bonds changed too, or an inhibitor was pushed up, and the energies include that."]}}, "other_reactions": [{"doubts": ["Some of these results are doubtful; see the notes after them."], "notes_on_the_results": {"doubts": ["Its top is a constrained structure, and no saddle.", "At 250 °C its product mostly falls back.", "Its top is a structure with the whole precursor held where its way in between the inhibitors was hardest in the learned potential. That top, and so the barrier, are those of getting in between the inhibitors, and not of the change in bonds.", "The surface without what leaves was built afresh from the undisturbed layer, which gave a lower form than the search's own. No path to that form was searched.", "Other bonds changed too, or an inhibitor was pushed up, and the energies include that."]}}]}, "SiO₂": "It wasn't calculated, since this layer isn't shown to stay at any of these temperatures, by any of the methods."}, "comparison": {"about": "These are calculated steps on ideal slabs, and no forecast of whether or where a film grows, even where the methods agree. A rule that we built on such steps called 22 of 50 published cases of selective deposition rightly (44%), where always saying “no selectivity” gets 25. What follows comes from the same states as the rates above. The precursor's uptake is how often an empty site gains it for at least a second. Where the bound molecule stays that long, every collision is assumed to count, less any that a calculated saddle before that state turns back. Otherwise it's the collisions times the chance of its likeliest reaction that leaves its central atom there. It has a range where a product can fall back or carry that atom off, or where the whole molecule, if it ignored its neighbours, would fill most sites but leaves within a second, as the further step that uses that state up takes a second or no time. Where r²SCAN+rVV10 has a by-product leave within that second, its calculated exit is the further step, and gives no range. By our own criterion the inhibitor stays where a lone molecule takes the layer's form within 100 s at 100 Pa, and then can't return to the gas within a second. A form that loses an H to a metal, or an acidic one to a bare metallic nitride's N or a metal's adsorbed O (whose hop to the metal is assumed), stays instead unless it's over 0.2 eV uphill in free energy, with that H adsorbed or gone as H₂ at 0.1 Pa, and always where we lack the H's energy. The layer is then taken to be complete, unless heat removes one of its molecules, or takes one over the top of a scission on a metal (other than a β hydrogen's), within a second, which may only thin it, and the precursor then has no rate. Nor has it where a form that wouldn't last crosses such a top, or loses one of two fragments other than H, sooner than it returns to the gas. Otherwise, where no form stays the surface is taken to be clean, though a few molecules may still break there, and where only another form does, whose layer wasn't calculated, the precursor has no rate. A layer is full by our own cut-off on what a further molecule gains, and a missing molecule's site is as it was before the inhibitor came. Further bonds, cross-links and reactions of a molecule's leftover ligands are left out, and only a few sorts of loss were searched. A form that has given off a by-product is assumed not to return, though on a hydroxylated oxide it might, by taking a neighbouring OH's proton.", "the_inhibitor's_fate": {"Mo(110)": {"r²SCAN+rVV10": ["thins or decomposes", "thins or decomposes", "thins or decomposes"], "rev-vdW-DF2": ["thins or decomposes", "thins or decomposes", "thins or decomposes"], "optB88-vdW": ["thins or decomposes", "thins or decomposes", "thins or decomposes"]}, "SiO₂": {"r²SCAN+rVV10": ["reacts too slowly to stay", "reacts too slowly to stay", "reacts too slowly to stay"], "rev-vdW-DF2": ["reacts too slowly to stay", "reacts too slowly to stay", "reacts too slowly to stay"], "optB88-vdW": ["reacts too slowly to stay", "reacts too slowly to stay", "reacts too slowly to stay"], "HSE06-D3(BJ)": ["reacts too slowly to stay", "reacts too slowly to stay", "reacts too slowly to stay"], "ωB97M-V": ["reacts too slowly to stay", "reacts too slowly to stay", "reacts too slowly to stay"]}}, "log10_of_the_precursor's_uptake_on_Mo(110)_over_that_on_SiO₂": {"without the inhibitor": {"r²SCAN+rVV10": [0.0, 0.1, 0.4], "rev-vdW-DF2": [0.1, 0.6, 1.2], "optB88-vdW": [0.0, 0.0, 0.2], "spread": [0.1, 0.6, 1.0]}}, "at_250_C": {"without the inhibitor": "By r²SCAN+rVV10, on Mo(110) the precursor is taken up by reacting (InMe₃ → InCH₃* + CH₃* + CH₃*, in which further bonds part too), at about 10^4 s⁻¹. On Mo(110) DFT didn't search for a barrier on the way to that path's start, so the rate may be too high. On SiO₂ the precursor is taken up by reacting (O–H* + InMe₃ → O–InMe₂* + CH₄), at about 10^4 s⁻¹. Its calculated uptake is within tenfold on the two by all 3 methods. It's over 1 s⁻¹ on both by all 3 methods."}}, "run_times": {"about": "Measured hours of all the calculations that this pair draws on, most of which other records share. A card is a GPU.", "programs": ["dft", "dft", "PET-MAD-S 1.6.0", "simple-dftd3 1.7"], "r²SCAN+rVV10": {"core_hours": 1446.19}, "rev-vdW-DF2": {"core_hours": 251.38}, "optB88-vdW": {"core_hours": 277.76}, "HSE06-D3(BJ)": {"core_hours": 7.25, "card_hours": 0.09}, "ωB97M-V": {"core_hours": 18.57, "card_hours": 0.16}, "searches, and other runs": {"core_hours": 708.66, "card_hours": 0.24}}}